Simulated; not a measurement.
{"formula": "Tl2ZrW3O12", "space_group": "R-3m", "property": "effective masses", "method": {"name": "r²SCAN without spin–orbit coupling or phonons, as the bare bands' conductivity masses, averaged over each edge's carriers at 300 K", "program": "The DFT code and BoltzTraP2 26.3.1", "known_error": "Without spin–orbit coupling, masses in compounds of Tl, Pb, Bi, Po or At can be far off, and in our tests on two lead chalcogenides were about four times the measured ones or more."}, "notes": ["A carrier's mass is the harmonic mean over directions.", "The distance to the next band is the least at one k-point, among the states within 0.1 eV of the edge.", "Spin–orbit coupling on its heavy atoms can change the masses markedly.", "Values are capped at 50 mₑ. A heavier mass is only rough, and the interpolation's noise can make it far too light.", "Coordinates of k are in the reciprocal axes of the conventional cell.", "The remaining notes are on the crystal's structure and ground state.", "In a wide-gap oxide of Ti, V, Nb, Ta, Mo or W, the gap in r²SCAN is typically 0 to 15% below the measured edge of absorption, by our tests.", "With spin–orbit coupling a gap in r²SCAN is usually too narrow, so it needn't be nearer the real one than the gap without."], "caution": "Some of these results are doubtful; see the notes after them.", "structure": {"cell": {"a": 7.314, "c": 18.362}, "sites": [["Tl", "6c", 0, 0, 0.3396], ["Zr", "3a", 0, 0, 0], ["W", "9d", 0.5, 0, 0.5], ["O", "18h", 0.1212, 0.8788, 0.1837], ["O", "18h", 0.1337, 0.8663, 0.9335]], "relaxed_in": "r²SCAN", "starting_structure": "a calculated one from the Alexandria database"}, "values": {"electron_mass_mₑ": 1.5, "electron_masses_by_direction_mₑ": {"in the ab plane": 1.0, "along c": "over 50"}, "electron_density_of_states_mass_mₑ": 5.9, "effective_density_of_conduction_states_at_300_K_per_cm3": 3.6e+20, "conduction_bottom_at": "near k = (0.33, 0.33, 0)", "distance_to_the_next_conduction_band_eV": 0.0, "hole_mass_mₑ": 2.7, "hole_masses_by_direction_mₑ": {"in the ab plane": 4.5, "along c": 1.5}, "hole_density_of_states_mass_mₑ": 11, "effective_density_of_valence_states_at_300_K_per_cm3": 8.6e+20, "valence_top_at": "near k = (0.2, 0.4, 1)", "distance_to_the_next_valence_band_eV": 0.0}, "ground_state": {"method": "r²SCAN", "program": "dft", "energy_above_hull_meV_per_atom": 28, "magnetic_order": "none"}, "notes_on_the_results": {"notes": ["Electrons, whose edge lies at a point near k = (0.33, 0.33, 0): 1.03 mₑ in the ab plane and 82 along c, with a harmonic mean of 1.54. Their density-of-states mass, with all bands and valleys, is 5.95 mₑ. At the edge's own wavevector, the next band lies 0.60 eV higher. Among the states within 0.1 eV of the edge, that vertical distance falls to zero.", "With spin–orbit coupling the conduction bottom is at Γ, so the electrons' masses may differ from these.", "The remaining notes are on the crystal's structure and ground state.", "Another structure of this formula, one built by analogy with a form of Tl₂ZrTe₃O₁₂, in space group C2, lies 25 meV per atom below the crystal."]}, "run_times": {"this_property": ["r²SCAN single point with band energies, 2 runs (18 atoms, 50 k-points): 14 s (bands at 32 k-points) and 14 s (bands at 1 k-point) on 4 vCPUs (Intel Xeon).", "r²SCAN single point with band energies, 5 runs (18 atoms, 50 k-points): from 11 s (bands at 44 k-points) to 51 s (bands at 320 k-points) on 16 vCPUs (Intel Xeon), summing to 2.2 min.", "BoltzTraP2, band interpolation and Boltzmann transport (18 atoms, 10 bands, 494 irreducible k-points): 14 s on 4 vCPUs (AMD EPYC).", "Together these used 39 vCPU-minutes."]}}